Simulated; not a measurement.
{"material": "amorphous Al₀.₇Si₀.₃O₁.₂N₀.₃ on monolayer WSe₂", "family": "amorphous insulators on monolayer channels", "design": {"channel": "WSe2", "host": "Al", "guest": "Si", "share": 0.3, "nitrogen": 0.2}, "what": "one cell of amorphous Al₀.₇Si₀.₃O₁.₂N₀.₃", "formula": "Al35N15O60Si15", "method": "Quenched from the melt with the learned potential PET-MAD, which also gave the vibrations, and relaxed with its cell in r²SCAN (our DFT code). The gap with vibrations is from one snapshot, so its difference from the gap at rest is noisy. A gap is at Γ. It passes over one filled level for every 20 anions, and up to as many empty ones that are spread over fewer than ten atoms. Our DFT code is version 0.2.0, and VASP is version 6.6.1, in our patched build r10. PET-MAD gives forces in two ways, as the gradient of its energy and by a quicker direct prediction, which needn't agree with it. This cell was quenched with the gradient, and the glasses in the method's own check against measurements with the direct forces. The optical permittivity is from r²SCAN in VASP.", "check_against_measurements": {"summary": "This method failed its check, against 20 barriers for holes by photoemission on MoS₂ and WS₂ of one or more layers. A change of insulator was 1.31 eV off (root mean square), where 0.5 was allowed and predicting no change gives 1.28. The values were 1.0 eV off, and the worst, one each of TiO₂ and ZnO, 2.5 eV. Three changes of channel on silica were 0.95 eV off, against 0.57. Six conduction edges by internal photoemission were from 0.4 eV too low to 1.4 eV too high. These figures are from before hydrogen was tethered to the anions in the melt. The channel's gap, which the barrier for electrons subtracts, is unchecked, as are the density, the permittivity and the bonds.", "properties": {}}, "caveats": ["By our own rule, a cell is partly crystallised if its cations' strongest Bragg peak is over half a perfect crystal's. Glassy ones have 0.15 to 0.4 of it, and some lie between.", "The hybrid's gaps of these glasses can miss those of real films by about 2 eV either way. Silica's is 9.9 eV against a measured 8.9 (Afanas'ev and Stesmans, 2000)."], "quench_ps": 13.8, "partly_crystallised": false, "density_g_cm3": 2.832, "optical_permittivity_zz": 2.838, "gap_ev": {"r2scan": 3.686, "hse06": 4.689, "dielectric_dependent_pbe0": 6.386, "dielectric_dependent_pbe0_with_vibrations": 6.251}, "cations": {"Al": {"anions_around": 4.314, "median_bond_angstrom": 1.825}, "Si": {"anions_around": 4.067, "median_bond_angstrom": 1.662}}, "largest_force_left_ev_angstrom": 0.034, "structure_from_learned_potential": {"lattice_angstrom": [[11.428, 0.0, 0.0], [0.0, 11.428, 0.0], [0.0, 0.0, 11.428]], "sites_fractional": [["Al", 0.727, 0.6738, 0.3268], ["N", 0.3771, 0.928, 0.6689], ["O", 0.5951, 0.7488, 0.3105], ["O", 0.8819, 0.1816, 0.2535], ["Al", 0.1334, 0.5819, 0.5145], ["Al", 0.9543, 0.3822, 0.5016], ["O", 0.4049, 0.2265, 0.0952], ["Si", 0.2829, 0.0388, 0.619], ["Al", 0.8588, 0.94, 0.5939], ["Al", 0.1365, 0.3098, 0.8734], ["Si", 0.3504, 0.1848, 0.9621], ["O", 0.7472, 0.0986, 0.0724], ["O", 0.8384, 0.2985, 0.5476], ["O", 0.4124, 0.569, 0.3385], ["O", 0.0103, 0.2351, 0.7922], ["Al", 0.5204, 0.9961, 0.9073], ["Al", 0.6707, 0.087, 0.7296], ["O", 0.121, 0.8631, 0.3655], ["Al", 0.9832, 0.7978, 0.4111], ["Al", 0.7844, 0.0452, 0.9305], ["N", 0.2613, 0.8303, 0.8663], ["Si", 0.0181, 0.2245, 0.2914], ["O", 0.4695, 0.085, 0.2899], ["O", 0.3182, 0.7502, 0.2572], ["O", 0.8084, 0.3865, 0.8064], ["O", 0.6307, 0.5004, 0.3237], ["O", 0.9386, 0.9583, 0.1764], ["Si", 0.8463, 0.5007, 0.1215], ["O", 0.5472, 0.9647, 0.4704], ["O", 0.0917, 0.2302, 0.1724], ["Si", 0.2952, 0.4294, 0.6667], ["O", 0.9603, 0.985, 0.7107], ["O", 0.9358, 0.5859, 0.7967], ["Al", 0.8936, 0.0226, 0.3045], ["O", 0.0367, 0.7063, 0.522], ["O", 0.6396, 0.4079, 0.5269], ["O", 0.9056, 0.745, 0.0526], ["O", 0.2116, 0.3982, 0.7761], ["O", 0.2753, 0.9926, 0.4717], ["Al", 0.2043, 0.8631, 0.233], ["Si", 0.3747, 0.8256, 0.7773], ["O", 0.7365, 0.0202, 0.6132], ["N", 0.7659, 0.3798, 0.1554], ["Si", 0.3894, 0.6472, 0.5854], ["Al", 0.7542, 0.7229, 0.0475], ["Al", 0.9756, 0.6988, 0.18], ["Si", 0.3277, 0.2691, 0.4907], ["Al", 0.6396, 0.8121, 0.821], ["Al", 0.2777, 0.5974, 0.2724], ["Si", 0.6811, 0.9842, 0.1416], ["O", 0.4108, 0.7587, 0.4929], ["O", 0.8991, 0.9534, 0.9369], ["O", 0.7084, 0.8574, 0.096], ["O", 0.2677, 0.205, 0.3837], ["O", 0.7114, 0.6914, 0.8973], ["O", 0.1315, 0.081, 0.5822], ["Al", 0.5747, 0.4776, 0.6476], ["O", 0.8893, 0.7252, 0.3095], ["N", 0.7351, 0.6029, 0.1599], ["Al", 0.922, 0.8699, 0.8085], ["Al", 0.4533, 0.7235, 0.3419], ["O", 0.6628, 0.196, 0.4276], ["N", 0.4422, 0.3986, 0.6932], ["O", 0.1533, 0.5699, 0.3613], ["O", 0.0985, 0.7888, 0.1492], ["Al", 0.5995, 0.0675, 0.3783], ["Al", 0.7906, 0.5434, 0.8311], ["O", 0.2099, 0.5027, 0.167], ["Al", 0.4166, 0.0657, 0.1394], ["Al", 0.0644, 0.0972, 0.7208], ["N", 0.9785, 0.5385, 0.1691], ["N", 0.2647, 0.0167, 0.2019], ["O", 0.3653, 0.1668, 0.6026], ["O", 0.509, 0.5756, 0.5473], ["Si", 0.1518, 0.734, 0.8566], ["O", 0.4387, 0.2757, 0.8919], ["Si", 0.6972, 0.2766, 0.5356], ["O", 0.6985, 0.5754, 0.699], ["Al", 0.1596, 0.1141, 0.0991], ["Al", 0.0033, 0.5553, 0.9364], ["N", 0.2071, 0.2022, 0.9631], ["Si", 0.6522, 0.4736, 0.1866], ["Si", 0.2046, 0.5069, 0.0186], ["O", 0.1237, 0.6917, 0.7247], ["O", 0.6316, 0.2317, 0.6584], ["Al", 0.3233, 0.0707, 0.345], ["O", 0.1171, 0.9918, 0.0107], ["Al", 0.1005, 0.9968, 0.4514], ["Al", 0.82, 0.234, 0.1208], ["O", 0.4916, 0.842, 0.8631], ["Al", 0.4948, 0.8746, 0.5704], ["N", 0.0218, 0.3535, 0.3618], ["Al", 0.2334, 0.9834, 0.9067], ["O", 0.5507, 0.0064, 0.0863], ["O", 0.0451, 0.102, 0.3556], ["O", 0.2097, 0.0562, 0.7656], ["O", 0.7127, 0.0109, 0.2786], ["Al", 0.9968, 0.889, 0.0482], ["O", 0.7891, 0.1569, 0.8206], ["O", 0.6169, 0.7904, 0.659], ["Al", 0.5151, 0.4696, 0.4212], ["O", 0.5408, 0.4438, 0.1084], ["O", 0.0114, 0.5018, 0.5764], ["O", 0.8554, 0.5205, 0.9786], ["N", 0.8529, 0.7786, 0.6781], ["Si", 0.872, 0.2698, 0.8504], ["O", 0.3326, 0.4642, 0.9888], ["O", 0.0359, 0.8108, 0.8886], ["N", 0.1469, 0.6262, 0.9576], ["Al", 0.4415, 0.3684, 0.0273], ["O", 0.5224, 0.1025, 0.7852], ["O", 0.8965, 0.2543, 0.9884], ["Al", 0.9853, 0.6579, 0.6659], ["O", 0.0896, 0.4212, 0.9734], ["O", 0.2346, 0.3434, 0.5652], ["O", 0.4347, 0.3433, 0.4414], ["N", 0.3747, 0.0399, 0.9657], ["Al", 0.0798, 0.4669, 0.2645], ["O", 0.4074, 0.6995, 0.7161], ["Si", 0.7297, 0.7042, 0.621], ["Al", 0.4794, 0.2428, 0.728], ["N", 0.6757, 0.9629, 0.8545], ["O", 0.745, 0.6742, 0.4863], ["N", 0.2742, 0.5597, 0.5867], ["N", 0.9279, 0.942, 0.4526]]}, "structure_after_r2scan": {"lattice_angstrom": [[11.428, -0.04, -0.136], [-0.04, 11.406, 0.108], [-0.136, 0.108, 11.407]], "sites_fractional": [["Al", 0.7238, 0.6721, 0.3257], ["N", 0.3768, 0.9288, 0.6695], ["O", 0.594, 0.7506, 0.3058], ["O", 0.8826, 0.1802, 0.2515], ["Al", 0.1307, 0.5799, 0.5149], ["Al", 0.9562, 0.3765, 0.5004], ["O", 0.4048, 0.2234, 0.0958], ["Si", 0.2827, 0.0402, 0.6203], ["Al", 0.8581, 0.9424, 0.5918], ["Al", 0.1361, 0.312, 0.8729], ["Si", 0.3495, 0.1837, 0.9612], ["O", 0.7463, 0.0978, 0.071], ["O", 0.839, 0.2942, 0.5462], ["O", 0.4134, 0.5712, 0.3389], ["O", 0.0088, 0.2358, 0.7914], ["Al", 0.5206, 0.9955, 0.909], ["Al", 0.6696, 0.0857, 0.7287], ["O", 0.1198, 0.8622, 0.3682], ["Al", 0.9808, 0.7974, 0.4115], ["Al", 0.7844, 0.044, 0.9312], ["N", 0.2632, 0.8287, 0.8681], ["Si", 0.0197, 0.2237, 0.2892], ["O", 0.4697, 0.0835, 0.2896], ["O", 0.3162, 0.7525, 0.2589], ["O", 0.8066, 0.386, 0.8019], ["O", 0.6333, 0.5042, 0.3246], ["O", 0.9392, 0.9576, 0.1761], ["Si", 0.8441, 0.5, 0.1208], ["O", 0.5477, 0.9636, 0.4704], ["O", 0.0915, 0.2299, 0.1702], ["Si", 0.2971, 0.429, 0.6654], ["O", 0.9607, 0.9878, 0.7096], ["O", 0.9369, 0.586, 0.798], ["Al", 0.8958, 0.0216, 0.3029], ["O", 0.0331, 0.7029, 0.5227], ["O", 0.6424, 0.4101, 0.5275], ["O", 0.9046, 0.7447, 0.0516], ["O", 0.2134, 0.3947, 0.7728], ["O", 0.2743, 0.9955, 0.4727], ["Al", 0.2023, 0.8642, 0.2365], ["Si", 0.3743, 0.8246, 0.7786], ["O", 0.7369, 0.0223, 0.6132], ["N", 0.7641, 0.3789, 0.157], ["Si", 0.3904, 0.6475, 0.5858], ["Al", 0.7529, 0.7241, 0.0463], ["Al", 0.9747, 0.6972, 0.1812], ["Si", 0.3304, 0.2711, 0.4897], ["Al", 0.637, 0.8119, 0.8211], ["Al", 0.2767, 0.5991, 0.2742], ["Si", 0.682, 0.9828, 0.143], ["O", 0.4108, 0.7597, 0.4919], ["O", 0.9004, 0.9544, 0.9358], ["O", 0.7107, 0.8575, 0.0972], ["O", 0.2711, 0.2072, 0.3813], ["O", 0.7097, 0.6925, 0.8969], ["O", 0.1316, 0.0816, 0.5817], ["Al", 0.578, 0.4767, 0.6479], ["O", 0.8887, 0.7218, 0.309], ["N", 0.7347, 0.6021, 0.158], ["Al", 0.922, 0.8722, 0.8084], ["Al", 0.4535, 0.7265, 0.3415], ["O", 0.6594, 0.1989, 0.425], ["N", 0.4448, 0.3989, 0.6927], ["O", 0.1519, 0.5716, 0.361], ["O", 0.0966, 0.789, 0.1515], ["Al", 0.6013, 0.0668, 0.3778], ["Al", 0.792, 0.5417, 0.8293], ["O", 0.2112, 0.5009, 0.1696], ["Al", 0.4161, 0.0617, 0.1392], ["Al", 0.0661, 0.0992, 0.7201], ["N", 0.9789, 0.5372, 0.1653], ["N", 0.2641, 0.0166, 0.2024], ["O", 0.3663, 0.1684, 0.6038], ["O", 0.5094, 0.5767, 0.5483], ["Si", 0.1517, 0.7341, 0.8591], ["O", 0.4376, 0.2764, 0.8929], ["Si", 0.6965, 0.2768, 0.5344], ["O", 0.6993, 0.5777, 0.6986], ["Al", 0.159, 0.1147, 0.0981], ["Al", 0.0017, 0.5561, 0.9427], ["N", 0.2067, 0.2024, 0.9628], ["Si", 0.6523, 0.4733, 0.1877], ["Si", 0.2051, 0.506, 0.0207], ["O", 0.1246, 0.6937, 0.7263], ["O", 0.6304, 0.2305, 0.6556], ["Al", 0.3242, 0.0726, 0.3445], ["O", 0.1182, 0.9907, 0.0106], ["Al", 0.102, 0.9952, 0.4521], ["Al", 0.8181, 0.2345, 0.1186], ["O", 0.4915, 0.8409, 0.866], ["Al", 0.4918, 0.8756, 0.5713], ["N", 0.0227, 0.351, 0.3609], ["Al", 0.2334, 0.9803, 0.9081], ["O", 0.5504, 0.0038, 0.0883], ["O", 0.0481, 0.1004, 0.3536], ["O", 0.2112, 0.0562, 0.7665], ["O", 0.7139, 0.0107, 0.2801], ["Al", 0.9973, 0.8887, 0.0491], ["O", 0.7888, 0.1561, 0.8198], ["O", 0.6163, 0.7919, 0.6593], ["Al", 0.5173, 0.473, 0.4215], ["O", 0.5389, 0.4421, 0.111], ["O", 0.0132, 0.4948, 0.5752], ["O", 0.8523, 0.5182, 0.9776], ["N", 0.8535, 0.7813, 0.6778], ["Si", 0.8716, 0.2695, 0.8479], ["O", 0.3311, 0.4629, 0.9898], ["O", 0.0367, 0.8114, 0.8884], ["N", 0.1464, 0.6272, 0.9625], ["Al", 0.4394, 0.366, 0.0295], ["O", 0.5242, 0.1049, 0.7886], ["O", 0.8944, 0.2561, 0.9877], ["Al", 0.9855, 0.6612, 0.6684], ["O", 0.09, 0.4209, 0.9723], ["O", 0.2374, 0.3443, 0.5614], ["O", 0.4372, 0.3457, 0.4409], ["N", 0.375, 0.0388, 0.966], ["Al", 0.0811, 0.466, 0.2645], ["O", 0.4086, 0.7008, 0.7162], ["Si", 0.729, 0.7079, 0.6206], ["Al", 0.48, 0.2431, 0.7283], ["N", 0.675, 0.962, 0.854], ["O", 0.7421, 0.6781, 0.4861], ["N", 0.2741, 0.5608, 0.5871], ["N", 0.9277, 0.9418, 0.4517]]}, "run_times": ["r²SCAN and HSE06 on the channel in our DFT code, 2 runs (3 to 12 atoms): 24 to 45 s each on 16 vCPUs (AMD EPYC, Intel Xeon).", "melt and quench of the film with PET-MAD, 16 runs (162 atoms): 1,344 to 4,142 s each on 4 vCPUs (AMD EPYC, Intel Xeon).", "relaxation of the sheet on the film with PET-MAD and D3, 16 runs (198 atoms): 381 to 976 s each on 4 vCPUs (AMD EPYC).", "r²SCAN+rVV10 relaxation of the stack in our DFT code, 16 runs (198 atoms): 73 to 324 s each on 16 vCPUs (AMD EPYC, Intel Xeon).", "melt, quench and vibrations of the glass with PET-MAD, on its energy's gradient, 6 runs (125 atoms): 3,963 to 4,292 s each on 4 vCPUs (AMD EPYC).", "r²SCAN relaxation of the glass in our DFT code, 6 runs (125 atoms): 87 to 322 s each on 16 vCPUs (AMD EPYC).", "levels of the glass in our DFT code, once with HSE06 and twice with dielectric-dependent PBE0, 6 runs (125 atoms): 143 to 251 s each on 16 vCPUs (AMD EPYC, Intel Xeon)."]}